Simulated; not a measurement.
{"formula": "Li6FeBr8", "space_group": "I4/mmm", "property": "altermagnetism and spin splitting", "method": {"name": "r²SCAN+U (U = 2.5 eV on Fe)", "program": "dft", "known_error": "Its classing of a given order agreed with a second analysis for all 137 antiferromagnets in our tests, so it is as sure as the calculated order and structure."}, "notes": ["The remaining notes are on the crystal's structure and ground state.", "In our tests on five chlorides and bromides, the gap in r²SCAN with a U was up to 1.5 eV too narrow.", "r²SCAN+U can choose the wrong magnetic order, or give one to a crystal that really has none.", "With a U, an order of the d orbitals can distort a crystal far more than it really does."], "values": {"is_altermagnet": false, "largest_spin_moment_within_a_sphere_μB": 3.65}, "structure": {"cell": {"a": 7.739, "c": 10.989}, "sites": [["Li", "4c", 0, 0.5, 0], ["Li", "8f", 0.25, 0.25, 0.25], ["Fe", "2a", 0, 0, 0], ["Br", "4d", 0, 0.5, 0.25], ["Br", "4e", 0, 0, 0.243], ["Br", "8h", 0.2417, 0.2417, 0]], "relaxed_in": "r²SCAN+U (U = 2.5 eV on Fe)", "starting_structure": "a calculated one, made by putting other elements into a structure from the Materials Project or the Crystallography Open Database and relaxing it with the learned potential PET-OMat"}, "ground_state": {"method": "r²SCAN+U", "program": "dft", "energy_above_hull_meV_per_atom": 5, "magnetic_order": "antiferromagnetic"}, "notes_on_the_results": {"notes": ["In the calculated order, spins are opposed in 2/3 of the Fe–Fe pairs at 7.75 Å and in none at 10.94 Å. The real crystal's pattern can be another.", "It isn't an altermagnet, since a translation takes one spin's atoms to the other's, which makes the two spins' bands the same at every k-point. None of the orders that were searched is one.", "The remaining notes are on the crystal's structure and ground state.", "The crystal's structure is within 0.1 Å of space group Fm-3m.", "The crystal's relaxation began in space group Fm-3m with 15 atoms in the primitive cell, and didn't keep that symmetry.", "The spins lie 7.7 Å or more apart and hardly couple, so they would be paramagnetic at all but the lowest temperatures."]}}